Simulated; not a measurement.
{"formula": "Rb3Pa3UN8", "space_group": "R-3m", "property": "effective masses", "method": {"name": "r²SCAN without spin–orbit coupling or phonons, as the bare bands' conductivity masses, averaged over each edge's carriers at 300 K", "program": "The DFT code and BoltzTraP2 26.3.1"}, "notes": ["A carrier's mass is the harmonic mean over directions.", "The distance to the next band is the least at one k-point, among the states within 0.1 eV of the edge.", "A density-of-states mass gives the effective density of states at 300 K, and can lie under the conductivity mass where a band isn't parabolic.", "In reality an actinide's 5f bands are much changed by spin–orbit coupling and by correlation, which are left out, so the figures for any edge that is made of them are only a rough guide.", "Coordinates of k are in the reciprocal axes of the conventional cell.", "The remaining notes are on the crystal's structure and ground state.", "Few compounds of Pa have been made, so a missing competing phase is likelier than usual.", "In our tests against measurement, r²SCAN bound U₂N₃ too strongly, by 0.12 to 0.15 eV per atom, though it had UN's formation energy right.", "The gap in r²SCAN is typically 20 to 30% too narrow, by our tests.", "With spin–orbit coupling a gap in r²SCAN is usually too narrow, so it needn't be nearer the real one than the gap without."], "caution": "Some of these results are doubtful; see the notes after them.", "structure": {"cell": {"a": 7.136, "c": 20.283}, "sites": [["Rb", "9d", 0.5, 0, 0.5], ["Pa", "9e", 0.5, 0, 0], ["U", "3a", 0, 0, 0], ["N", "6c", 0, 0, 0.2836], ["N", "18h", 0.16, 0.84, 0.048]], "relaxed_in": "r²SCAN", "starting_structure": "a calculated one from the Alexandria database"}, "values": {"electron_mass_mₑ": 4.7, "electron_masses_by_direction_mₑ": {"in the ab plane": 6.9, "along c": 2.9}, "electron_density_of_states_mass_mₑ": 4.1, "effective_density_of_conduction_states_at_300_K_per_cm3": 2e+20, "conduction_bottom_at": "zone-boundary point k = (0, 0, 1.5)", "distance_to_the_next_conduction_band_eV": 0.39, "hole_mass_mₑ": 1.6, "hole_masses_by_direction_mₑ": {"in the ab plane": 1.2, "along c": 6.4}, "hole_density_of_states_mass_mₑ": 3.6, "effective_density_of_valence_states_at_300_K_per_cm3": 1.7e+20, "valence_top_at": "Γ", "distance_to_the_next_valence_band_eV": 0.0}, "ground_state": {"method": "r²SCAN", "program": "dft", "energy_above_hull_meV_per_atom": 27, "magnetic_order": "none"}, "notes_on_the_results": {"notes": ["Two bands meet at the valence top, to within 5 meV."], "on_the_method": {"known_error": "We have no test on bands as narrow as its electrons', whose masses depend strongly on the functional, and whose real carriers often hop as small polarons."}}, "run_times": {"this_property": ["r²SCAN single point with band energies, 2 runs (15 atoms, 50 k-points): 17 s (bands at 28 k-points) and 19 s (bands at 14 k-points) on 4 vCPUs (Intel Xeon).", "r²SCAN single point with band energies, 4 runs (15 atoms, 50 k-points): from 11 s (bands at 151 k-points) to 19 s (bands at 320 k-points) on 16 vCPUs, summing to 60 s.", "BoltzTraP2, band interpolation and Boltzmann transport (15 atoms, 8 bands, 313 irreducible k-points): 9 s on 4 vCPUs (AMD EPYC).", "Together these used 19 vCPU-minutes."]}}